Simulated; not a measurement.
{"material": "amorphous Sb₃₀Se₄₁S₂₉", "nominal_atomic_percent": {"S": 29.0, "Sb": 30.0, "Se": 41.0}, "how_its_cells_were_made": "A learned potential (a NEP) cooled 6 melts of about 100 atoms (starting temperature 1200 K) at 0.7 K/ps, under 0.3 GPa, and another, PET-MAD, annealed them. VASP, in r²SCAN+rVV10 without spin, then relaxed each glass's atoms and volume at 0 K. The melts were cooled under a load, which was chosen to bring six trial glasses near their measured densities. So fast a quench leaves more disorder than a real glass has, and the composition may really crystallise or unmix.", "cell": "Number 6 of 6. One cell's values scatter about the glass's.", "atoms_in_the_cell": {"S": 29, "Sb": 30, "Se": 41}, "structure": {"method": "A learned potential's quench, last relaxed in r²SCAN+rVV10 by our DFT code.", "cubic_cell_side_angstrom": 14.15, "positions_angstrom": {"S": [[7.97, 9.92, 5.0], [10.47, 7.98, 3.06], [2.14, 12.08, 4.8], [0.15, 8.43, 5.97], [2.48, 3.71, 0.86], [6.93, 7.14, 12.56], [4.98, 2.03, 12.94], [2.58, 11.06, 8.22], [6.05, 1.09, 2.12], [1.54, 3.69, 4.14], [13.94, 5.83, 13.66], [3.9, 2.34, 11.23], [0.31, 5.43, 10.18], [11.78, 6.66, 3.99], [11.49, 2.86, 4.98], [6.12, 10.73, 8.34], [3.02, 6.73, 5.3], [3.71, 1.05, 4.69], [8.15, 0.52, 13.69], [12.15, 5.9, 7.53], [13.49, 0.22, 4.17], [2.18, 7.03, 2.03], [8.92, 4.79, 6.0], [10.28, 11.35, 0.08], [13.36, 12.31, 0.59], [10.85, 10.07, 9.92], [7.01, 11.62, 1.69], [4.64, 14.06, 7.93], [1.81, 14.01, 10.13]], "Sb": [[10.14, 3.48, 7.82], [10.74, 5.82, 0.54], [11.06, 0.22, 4.38], [8.22, 2.84, 0.52], [6.19, 11.41, 4.01], [4.21, 5.57, 0.8], [6.1, 1.56, 4.53], [0.56, 12.0, 9.49], [13.95, 11.98, 3.98], [8.98, 14.09, 9.27], [1.2, 6.43, 6.95], [1.89, 12.91, 13.73], [4.37, 11.96, 9.68], [11.0, 6.51, 9.76], [11.53, 13.54, 13.6], [3.52, 13.24, 3.14], [1.1, 7.99, 14.1], [4.91, 10.71, 13.65], [2.22, 0.52, 7.67], [12.39, 10.24, 13.62], [0.7, 4.99, 2.01], [3.82, 4.42, 5.24], [12.79, 1.22, 10.51], [8.08, 13.85, 1.9], [6.62, 8.67, 10.61], [1.4, 4.46, 12.28], [11.88, 7.9, 6.14], [4.77, 9.14, 6.99], [8.33, 8.71, 13.82], [5.38, 1.95, 9.19]], "Se": [[0.02, 4.42, 5.58], [13.63, 1.55, 13.44], [5.46, 8.3, 1.13], [3.34, 7.87, 8.84], [6.82, 7.46, 6.93], [4.19, 9.51, 11.41], [1.06, 10.61, 11.66], [4.66, 5.98, 9.5], [13.28, 8.81, 1.48], [8.32, 1.63, 7.39], [12.93, 0.99, 7.78], [10.71, 11.71, 3.55], [11.75, 13.21, 7.14], [1.86, 0.33, 1.64], [12.61, 4.3, 10.58], [12.83, 9.4, 9.12], [9.62, 3.66, 4.23], [0.16, 8.55, 10.76], [8.87, 5.12, 9.42], [5.79, 5.43, 7.5], [6.06, 3.95, 13.28], [3.21, 6.29, 12.43], [2.76, 2.92, 8.29], [5.34, 4.64, 3.19], [12.22, 12.87, 11.07], [9.45, 8.66, 8.91], [10.63, 7.73, 12.88], [12.76, 2.54, 1.25], [8.4, 7.29, 3.31], [13.21, 11.46, 6.53], [7.8, 10.57, 11.98], [9.79, 10.99, 5.6], [6.82, 0.1, 10.61], [7.38, 13.52, 5.16], [2.64, 10.76, 0.92], [4.84, 8.98, 3.23], [4.5, 13.16, 13.07], [9.92, 3.97, 13.05], [10.79, 1.31, 1.87], [8.23, 5.99, 1.3], [10.24, 1.81, 10.63]]}}, "density": {"method": "The volume that VASP's r²SCAN+rVV10 gave after the learned potential's quench.", "known_error": "It was about 4% under the measured density in 32 chalcogenide glasses and films.", "g_per_cm3": 4.58}, "thermal_conductivity": {"method": "Calculated by the harmonic theory of Allen and Feldman, in r²SCAN+rVV10 without spin, by our plane-wave PAW DFT code. That relaxed the cell's atoms again at its volume, to 0.003 eV/Å, and found its force constants by perturbation theory, at 300 eV and Γ. They were interpolated to 4×4×4 wavevectors. The long-ranged forces of the Born charges are left out in this cell, where the filled and empty levels at that k-point, which may be a defect's, lie within 0.5 eV, and the levels there are smeared by 0.05 eV. A mode's diffusivity sums its couplings to the others by the heat flux, and we gave that sum's delta function a Gaussian's standard deviation of 0.39 meV, which is four spacings of the lower half of the modes. The modes have Bose–Einstein statistics, and the structure is frozen at every temperature. Anharmonicity, the long free paths of sound waves, any electrons' heat and a film's interfaces are left out.", "known_error": "It usually reads low, and it failed its check on changes. For about 35 chalcogenide glasses and films at room temperature, it gave a median of about 0.75 of the measured value, and 0.6 to 1.15 for eight in ten. Most bulk selenides read about 0.7, as did Ge₂Sb₂Te₅, the best-measured film, while one laboratory's films and two Te-rich glasses mostly read high. It followed the changes among bulk Ge–Ga–Se glasses, but among like tellurides it did worse than assuming none. Other temperatures are unchecked, and many such glasses soften or crystallise below 600 K.", "cautions": ["Some of these results are doubtful; see the notes after them."], "at_300_k_w_per_m_k": 0.162, "along_x_y_and_z_at_300_k_w_per_m_k": [0.167, 0.16, 0.16], "by_temperature_w_per_m_k": {"100 K": 0.147, "150 K": 0.156, "200 K": 0.159, "250 K": 0.161, "300 K": 0.162, "400 K": 0.163, "500 K": 0.164, "600 K": 0.164}, "notes_on_the_results": {"cautions": ["In this cell, some interpolated modes away from Γ are imaginary, and are left out."]}}, "run_times": ["r²SCAN+rVV10 relaxation, perturbation theory and Allen–Feldman sums in our DFT code (100 atoms): 808 s on 16 vCPUs (AMD EPYC)."]}